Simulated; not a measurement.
{"formula": "Co3Pt13", "space_group": "Amm2", "property": "magnetic ground state among collinear orders", "method": {"name": "r²SCAN", "program": "dft", "known_error": "On metals of V to Ni other than oxides and halides in our tests, it told rightly whether a magnet has a net moment or is an antiferromagnet in 82 of 96, made strong magnets' net moments 14% too large on average, and gave moments to 13 of 22 that have no magnetic order. Its competing phases and elements may have used any of our builds. Put on one zero, their energies agreed within 0.13 meV per atom in nine of ten, but about one magnetic run in fifty ended in another state."}, "notes": ["The moments are spins alone, and a site's is that within a sphere whose radius is about 0.4 of its atom's shortest bond.", "A label such as Co1 counts that element's sites, in the structure's order.", "The values with spin–orbit coupling rest on a further run, with no atom moved and the spins started along c. All the others leave it out.", "Moments that are too large can reverse the polarisation's sign, as they do in iron.", "r²SCAN puts the magnetic metals Cr, Fe and Co too low in energy beside many of their compounds, so one that has been made can seem unstable, most of all where that element is among its competing phases.", "In our tests r²SCAN made most magnetic metals' net moments too large, a few by over half. A weak moment can be several times too large, and even a large one may not be real."], "caution": "Some of these results are doubtful; see the notes after them.", "structure": {"cell": {"a": 5.499, "b": 9.097, "c": 9.465}, "sites": [["Co", "2a", 0, 0, 0], ["Co", "4c", 0.2526, 0, 0.2391], ["Pt", "2a", 0, 0, 0.4849], ["Pt", "2b", 0.5, 0, -0.0022], ["Pt", "2b", 0.5, 0, 0.4833], ["Pt", "4c", 0.2488, 0, 0.744], ["Pt", "4d", 0, 0.2434, 0.321], ["Pt", "4e", 0.5, 0.2425, 0.3192], ["Pt", "8f", 0.2472, 0.2407, 0.0712]], "relaxed_in": "r²SCAN", "starting_structure": "a calculated one from the Alexandria database"}, "values": {"magnetic_order": "ferromagnetic", "kind_of_order_is_decided_in_this_method": true, "net_moment_μB_per_formula_unit": 11.65, "magnetisation_T": 0.57, "site_moments_μB": {"Co1": 2.33, "Co2": 2.34, "Pt1": 0.41, "Pt2": 0.47, "Pt3": 0.4, "Pt4": 0.36, "Pt5": 0.35, "Pt6": 0.35, "Pt7": 0.39}, "spin_polarisation_at_fermi_level_percent": -35, "with_spin_orbit": {"sizes_of_spin_moments_μB": {"Co": 2.31, "Pt": {"from": 0.28, "to": 0.39}}, "net_spin_moment_μB_per_formula_unit": 10.6}, "without_it_on_the_same_k_points": {"sizes_of_spin_moments_μB": {"Co": 2.33, "Pt": {"from": 0.32, "to": 0.44}}, "net_spin_moment_μB_per_formula_unit": 11.21}, "list_of_orders": [{"order": "parallel spins", "energy_meV_per_magnetic_atom": 0}, {"order": "spins opposed in none of the Co1–Co2 pairs at 2.66 Å, none of the Co2–Co2 pairs at 2.72 Å, half of the Co1–Co2 pairs at 5.36 Å and all at 7.34 Å", "energy_meV_per_magnetic_atom": 43}, {"order": "spins opposed in none of the Co1–Co2 pairs at 2.66 Å, none of the Co2–Co2 pairs at 2.72 Å, half of the Co1–Co2 pairs at 5.36 Å and none at 7.34 Å", "energy_meV_per_magnetic_atom": 46}, {"order": "spins opposed in all of the Co1–Co2 pairs at 2.66 Å, none of the Co2–Co2 pairs at 2.72 Å, half of the Co1–Co2 pairs at 5.36 Å and none at 7.34 Å", "energy_meV_per_magnetic_atom": 105}]}, "ground_state": {"method": "r²SCAN", "program": "dft", "energy_above_hull_meV_per_atom": 88}, "notes_on_the_results": {"notes": ["By their coarse meshes of k-points, the list's energies can be several meV off.", "The polarisation is averaged over about 0.1 eV, and is negative since it favours the minority spin.", "This is the lowest state found from 17 collinear starts. The list's distances and energies, per Co, are from rougher runs with fewer k-points, on the structure relaxed from parallel spins. With the two compared states relaxed and with the full k-points, the best other state lies 29 meV per Co higher. The list leaves out further states, from +65 up."]}}